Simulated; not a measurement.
{"formula": "Ac2HgO2S2", "space_group": "P-3m1", "property": "orbital make-up of the electronic states", "method": {"name": "r²SCAN+rVV10, with Löwdin's projections of the states", "program": "our DFT code", "known_error": "In our tests on 61 crystals, our DFT code and VASP agreed within 0.05 eV on a centre and 1 point on a share nine times in ten, but another choice of orbitals often changes a share by 10 to 60% of itself, and typically moves a centre by 0.1 eV, or by 0.3 for an early metal's d and 0.7 for a metal's p."}, "notes": ["Our DFT code projects the states on free atoms' orbitals, made orthogonal by Löwdin's method, and our own script averages over energy, so counts and shares are approximate.", "A shell's centre is the mean energy of the middle 80% of its filled states, over all its element's atoms, and its marks are the means around their 10% and 90% points. Its count includes its share of the bonds, so a formally empty shell has one too.", "What a shell has below the lowest energy that is counted, as in the 2s bands of N, O and F, is left out, so its count can be short.", "Energies are from the valence-band top, and states are counted down to −12 eV, or −17 for Hg 5d. A shell may have gaps between its marks, so its centre is a mean and needn't be a level. Weight in a distant band can pull a mark far out, and the centre too.", "The shares of the highest filled and the lowest empty state are means over any states that are degenerate with them. Those within 0.3 eV can differ, since a flatter band nearby can outweigh that state.", "The d shell of Ac is wide enough to take in part of the neighbours' states, so its weight in the filled states can be too high.", "The f shell of Ac is empty in the free atom, so its count is mixed in from other states, and its weight in the filled states depends much on the projection.", "r²SCAN puts the empty f levels of Ac too low, so their share of the lowest empty states can be too high.", "These states are calculated without spin–orbit coupling, which would split Hg 5d.", "The remaining notes are on the crystal's structure and ground state.", "The gap in r²SCAN+rVV10 is typically 20 to 30% too narrow, by our tests."], "caution": "Some of these results are doubtful; see the notes after them.", "values": {"filled_shells": {"Hg 5d": {"electrons_per_atom": 9.9, "centre_eV": -6.49, "lower_mark_eV": -7.0, "upper_mark_eV": -5.8}, "Ac 6d": {"electrons_per_atom": 1.3, "centre_eV": -2.16, "lower_mark_eV": -5.3, "upper_mark_eV": -0.9}, "Ac 5f": {"electrons_per_atom": 0.4, "centre_eV": -1.64, "lower_mark_eV": -5.5, "upper_mark_eV": -0.4}, "O 2p": {"electrons_per_atom": 4.7, "centre_eV": -1.84, "lower_mark_eV": -2.7, "upper_mark_eV": -0.8}, "S 3p": {"electrons_per_atom": 4.8, "centre_eV": -1.39, "lower_mark_eV": -4.1, "upper_mark_eV": -0.3}}, "shares_within_0.3_eV_of_the_valence_band_top_percent": {"S 3p": 75, "O 2p": 10, "Ac 5f": 5, "Ac 6d": 5, "Hg 5d": 3, "the rest": 2}, "shares_within_0.3_eV_of_the_conduction_band_bottom_percent": {"S 3p": 14, "Ac 5f": 12, "Ac 6d": 11, "Hg 5d": 3, "O 2p": 3, "the rest": 56}, "shares_of_the_highest_filled_state_percent": {"S 3p": 79, "O 2p": 8, "Ac 5f": 7, "Hg 5d": 3, "Ac 6d": 1, "the rest": 2}, "shares_of_the_lowest_empty_state_percent": {"Ac 5f": 13, "S 3p": 11, "Ac 6d": 9, "Hg 5d": 3, "O 2p": 2, "the rest": 62}}, "structure": {"cell": {"a": 4.242, "c": 11.482}, "sites": [["Hg", "1a", 0, 0, 0], ["Ac", "2d", "1/3", "2/3", 0.3624], ["O", "2d", "1/3", "2/3", 0.5792], ["S", "2c", 0, 0, 0.1994]], "relaxed_in": "r²SCAN+rVV10", "starting_structure": "a calculated one from the Alexandria database"}, "ground_state": {"method": "r²SCAN+rVV10", "program": "our DFT code", "energy_above_hull_meV_per_atom": 103, "magnetic_order": "none"}, "notes_on_the_results": {"notes": ["The rest of the states lies in shells that aren't named, such as most elements' outer s, or in no orbital, as between the atoms. At the conduction-band bottom it is so large that the named shells are a poor description. Most metals' empty p shells aren't projected on, so their neighbours' counts and shares take in part of that weight."]}, "run_times": {"this_property": ["Our DFT code, r²SCAN+rVV10 single point with density of states (7 atoms, 147 k-points, 1,125-point k-mesh for the density of states): 8 s on 16 vCPUs (AMD EPYC)."]}}